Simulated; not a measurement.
{"formula": "Al5P3Se3", "space_group": "Pmm2", "property": "infrared spectrum", "method": {"name": "r²SCAN, from the harmonic vibrations at Γ and the Born charges", "program": "dft", "known_error": "In our tests of r²SCAN on 200 measured infrared and Raman lines of 41 crystals, half of the frequencies were within 1.6% and nine in ten within 7%, soft ones worst, but no intensity was compared with a measurement."}, "notes": ["By symmetry, the optical modes are 4A2, seen in Raman spectra alone; and 10A1 + 6B1 + 10B2, seen in both Raman and infrared spectra.", "Only a few kinds of bond are examined in naming a mode's motion, so it may also stretch others.", "The lines are at their harmonic, transverse frequencies. Stability away from Γ wasn't calculated. Intensities are areas, averaged over directions and for a mole of the formula as it's written. A relative one has the largest as 100, and is null where symmetry forbids the line. Brackets give the direction of the field that is absorbed. Only the main shares of the kinetic energy are given.", "The remaining notes are on the crystal's structure and ground state.", "The gap in r²SCAN is typically 20 to 30% too narrow, by our tests."], "caution": "Some of these results are doubtful; see the notes after them.", "structure": {"cell": {"a": 3.866, "b": 11.598, "c": 5.53}, "sites": [["Al", "1a", 0, 0, 0], ["Al", "2g", 0, 0.3379, 0.0051], ["Al", "2h", 0.5, 0.1642, 0.4965], ["P", "1c", 0.5, 0, 0.7499], ["P", "2g", 0, 0.1679, 0.2482], ["Se", "1b", 0, 0.5, 0.2512], ["Se", "2h", 0.5, 0.3387, 0.7344]], "relaxed_in": "r²SCAN", "starting_structure": "a calculated one, made by putting other elements into a structure from the Materials Project or the Crystallography Open Database and relaxing it with the learned potential PET-OMat"}, "values": {"infrared_active_lines": 26, "strongest_line_cm-1": 433, "its_intensity_km_per_mol": 1088, "total_intensity_km_per_mol": 4782, "highest_polar_longitudinal_frequency_cm-1": 486, "lines": [{"frequency_cm-1": 57, "symmetry": "B1 (∥ a)", "relative_intensity": 1, "raman_active": true, "kinetic_energy": "Se 86%"}, {"frequency_cm-1": 62, "symmetry": "A2", "relative_intensity": null, "raman_active": true, "kinetic_energy": "Se 63%, Al 28%"}, {"frequency_cm-1": 80, "symmetry": "B2 (∥ b)", "relative_intensity": 0, "raman_active": true, "kinetic_energy": "Se 74%, Al 20%"}, {"frequency_cm-1": 100, "symmetry": "B1 (∥ a)", "relative_intensity": 0, "raman_active": true, "kinetic_energy": "Al 37%, Se 36%, P 27%"}, {"frequency_cm-1": 114, "symmetry": "A1 (∥ c)", "relative_intensity": 0, "raman_active": true, "kinetic_energy": "Se 84%"}, {"frequency_cm-1": 121, "symmetry": "A1 (∥ c)", "relative_intensity": 1, "raman_active": true, "kinetic_energy": "Se 47%, Al 29%, P 24%"}, {"frequency_cm-1": 124, "symmetry": "B2 (∥ b)", "relative_intensity": 0, "raman_active": true, "kinetic_energy": "Se 54%, Al 32%"}, {"frequency_cm-1": 137, "symmetry": "A2", "relative_intensity": null, "raman_active": true, "kinetic_energy": "Al 47%, P 41%"}, {"frequency_cm-1": 152, "symmetry": "B1 (∥ a)", "relative_intensity": 0, "raman_active": true, "kinetic_energy": "Al 52%, P 46%"}, {"frequency_cm-1": 169, "symmetry": "A1 (∥ c)", "relative_intensity": 0, "raman_active": true, "kinetic_energy": "Se 66%, Al 25%"}, {"frequency_cm-1": 176, "symmetry": "B2 (∥ b)", "relative_intensity": 1, "raman_active": true, "kinetic_energy": "Se 44%, P 29%, Al 27%"}, {"frequency_cm-1": 190, "symmetry": "B2 (∥ b)", "relative_intensity": 0, "raman_active": true, "kinetic_energy": "Al 50%, P 40%"}, {"frequency_cm-1": 233, "symmetry": "A1 (∥ c)", "relative_intensity": 3, "raman_active": true, "kinetic_energy": "P 45%, Al 38%, Se 17%"}, {"frequency_cm-1": 266, "symmetry": "B2 (∥ b)", "relative_intensity": 0, "raman_active": true, "kinetic_energy": "P 38%, Se 37%, Al 25%"}, {"frequency_cm-1": 291, "symmetry": "B1 (∥ a)", "relative_intensity": 49, "raman_active": true, "kinetic_energy": "Al 73%, Se 26%", "motion": "stretches Al–Se"}, {"frequency_cm-1": 294, "symmetry": "A2", "relative_intensity": null, "raman_active": true, "kinetic_energy": "Al 75%, Se 25%", "motion": "stretches Al–Se"}, {"frequency_cm-1": 310, "symmetry": "A1 (∥ c)", "relative_intensity": 5, "raman_active": true, "kinetic_energy": "P 51%, Al 33%, Se 16%"}, {"frequency_cm-1": 356, "symmetry": "B2 (∥ b)", "relative_intensity": 21, "raman_active": true, "kinetic_energy": "Al 88%", "motion": "stretches Al–Se"}, {"frequency_cm-1": 385, "symmetry": "B2 (∥ b)", "relative_intensity": 4, "raman_active": true, "kinetic_energy": "Al 55%, P 41%", "motion": "stretches Al–P"}, {"frequency_cm-1": 386, "symmetry": "A1 (∥ c)", "relative_intensity": 6, "raman_active": true, "kinetic_energy": "Al 66%, P 32%", "motion": "stretches Al–P"}, {"frequency_cm-1": 396, "symmetry": "A1 (∥ c)", "relative_intensity": 16, "raman_active": true, "kinetic_energy": "Al 72%, P 23%", "motion": "stretches Al–P and Al–Se"}, {"frequency_cm-1": 405, "symmetry": "B2 (∥ b)", "relative_intensity": 88, "raman_active": true, "kinetic_energy": "Al 67%, P 20%", "motion": "stretches Al–Se and Al–P"}, {"frequency_cm-1": 410, "symmetry": "B1 (∥ a)", "relative_intensity": 0, "raman_active": true, "kinetic_energy": "P 52%, Al 48%", "motion": "stretches Al–P"}, {"frequency_cm-1": 419, "symmetry": "A1 (∥ c)", "relative_intensity": 37, "raman_active": true, "kinetic_energy": "Al 80%", "motion": "stretches Al–Se"}, {"frequency_cm-1": 422, "symmetry": "A2", "relative_intensity": null, "raman_active": true, "kinetic_energy": "Al 51%, P 49%", "motion": "stretches Al–P"}, {"frequency_cm-1": 424, "symmetry": "B2 (∥ b)", "relative_intensity": 0, "raman_active": true, "kinetic_energy": "Al 52%, P 45%", "motion": "stretches Al–P"}, {"frequency_cm-1": 433, "symmetry": "A1 (∥ c)", "relative_intensity": 66, "raman_active": true, "kinetic_energy": "Al 56%, P 43%", "motion": "stretches Al–P"}, {"frequency_cm-1": 433, "symmetry": "B1 (∥ a)", "relative_intensity": 100, "raman_active": true, "kinetic_energy": "Al 53%, P 47%", "motion": "stretches Al–P"}, {"frequency_cm-1": 452, "symmetry": "A1 (∥ c)", "relative_intensity": 4, "raman_active": true, "kinetic_energy": "Al 60%, P 37%", "motion": "stretches Al–P"}, {"frequency_cm-1": 460, "symmetry": "B2 (∥ b)", "relative_intensity": 35, "raman_active": true, "kinetic_energy": "Al 54%, P 44%", "motion": "stretches Al–P"}]}, "ground_state": {"method": "r²SCAN", "program": "dft", "energy_above_hull_meV_per_atom": 5, "magnetic_order": "none"}, "notes_on_the_results": {"notes": ["The second strongest line, at 405 cm⁻¹, is 88% as strong as the strongest, so a small error could make them change places.", "The Born charges, as means over directions and each element's atoms, are 2.35 for Al, −2.14 for P and −1.78 for Se. A line's dipole needn't follow from the mean Born charges, since their principal values run from 2.00 to 2.87 for Al and from −3.09 to −0.94 for Se."]}, "run_times": {"this_property": ["r²SCAN DFPT Γ-point phonons, permittivity and Born charges with their ground state (11 atoms, 100 k-points, further k-points of its own for the field's response): 54 s on 16 vCPUs (AMD EPYC)."]}}